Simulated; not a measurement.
{"formula": "Zr5Sn3Se", "space_group": "P6_3/mcm", "property": "Bader charges", "method": {"name": "r²SCAN, with Bader's analysis of the density", "program": "our DFT code", "known_error": "In our tests on over 100 crystals, our DFT code's and VASP's mean charges of an element differed by 0.01 e in the median, and by about 0.3 e at most, in perchlorates, where our DFT code's match a calculation with all the electrons."}, "notes": ["Sites are numbered by element in the order of the structure's list, and are given only where an element's atoms differ by 0.05 e or more.", "A Bader charge is not an oxidation state: in a salt it's usually smaller, and in an alloy it also counts how the atoms share the space.", "Our own script averages the atoms' charges, and gives any maximum of the density on a bond between two like atoms of a non-metal or metalloid to those atoms.", "Electrons between the atoms, as in an electride, count as an atom's unless the density has a maximum there.", "The values leave out spin–orbit coupling."], "structure": {"cell": {"a": 8.62, "c": 6.056}, "sites": [["Zr", "4d", "1/3", "2/3", 0], ["Zr", "6g", 0.2626, 0, 0.25], ["Sn", "6g", 0.6038, 0, 0.25], ["Se", "2b", 0, 0, 0]], "relaxed_in": "r²SCAN", "starting_structure": "a calculated one from the Materials Project"}, "values": {"mean_charges_e": {"Zr": 1.21, "Sn": -1.58, "Se": -1.33}, "charges_of_unlike_sites_e": {"Zr1": 1.04, "Zr2": 1.32}, "mean_basin_volumes_Å3": {"Zr": 16.8, "Sn": 29.7, "Se": 22.0}}, "ground_state": {"method": "r²SCAN", "program": "our DFT code", "energy_above_hull_meV_per_atom": 0, "magnetic_order": "none"}, "run_times": {"this_property": ["Our DFT code, r²SCAN single point with Bader charges (18 atoms, 288 k-points): 57 s on 4 vCPUs (AMD EPYC)."]}}